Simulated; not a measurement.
{"formula": "Au3In2", "space_group": "P-3m1", "property": "phonon spectrum", "method": {"name": "harmonic phonons by finite displacements in r²SCAN", "program": "Our DFT code for the forces and phonopy 4.13 for the interpolation, with our own scripts for the force constants and sums", "known_error": "In our tests of r²SCAN, 11 of 136 crystals with a measured structure had an imaginary mode, and in 7 crystals whose lowest mode was at 20i to 73i cm⁻¹, VASP's lay within 9 cm⁻¹ of it."}, "notes": ["The force constants are from frozen waves at 4 distinct wavevectors, on a superlattice that is at least 9 Å across.", "The electrons are smeared by 0.15 eV, which weakens any anomaly that comes from the Fermi surface.", "The zone's boundary is listed only where a wave doubles the cell.", "In a metal an imaginary mode can depend on the functional: in our test on a compound without moments, one of about 70i cm⁻¹ in r²SCAN was a real 75 in PBEsol.", "The k-points can move a metal's low modes far: in our tests a denser mesh raised one by half in one metal, and made a large imaginary one real in another.", "The dispersion's lines are in the reciprocal axes of the conventional cell, and run from Γ up to the wave that doubles the primitive cell. A point with * is interpolated, which is least sure for the lowest branches, and can make a real mode imaginary. On a superlattice under 10 Å across, a low mode with * can be off by half or more, as one was in our test of HfVGe.", "A negative frequency is an imaginary one.", "The values leave out spin–orbit coupling."], "caution": "Some of these results are doubtful; see the notes after them.", "structure": {"cell": {"a": 4.62, "c": 5.736}, "sites": [["Au", "1a", 0, 0, 0], ["Au", "2d", "1/3", "2/3", 0.1939], ["In", "2d", "1/3", "2/3", 0.6787]], "relaxed_in": "r²SCAN", "starting_structure": "a calculated one from the Materials Project"}, "values": {"has_imaginary_modes": true, "most_imaginary_frequency_cm-1": -24, "most_imaginary_at": "L", "highest_frequency_cm-1": 155, "optical_frequencies_at_gamma_cm-1": [36, 36, 57, 61, 90, 90, 131, 131, 134, 142, 142, 147], "frequencies_at_zone_boundary_cm-1": {"L": [-24, 34, 44, 55, 60, 75, 76, 95, 98, 102, 128, 141, 143, 144, 147], "M": [15, 19, 32, 37, 44, 73, 82, 85, 96, 111, 128, 131, 147, 152, 155], "A": [27, 27, 29, 29, 50, 81, 85, 92, 92, 125, 131, 133, 133, 141, 141]}, "dispersion_cm-1": {"(ζ, 0, 0)": {"ζ = 0": [0, 0, 0, 36, 36, 57, 61, 90, 90, 131, 131, 134, 142, 142, 147], "ζ = 1/8*": [-11, 12, 25, 38, 38, 58, 61, 89, 90, 127, 130, 135, 143, 144, 149], "ζ = 5/24*": [-14, 20, 30, 39, 46, 56, 68, 87, 90, 122, 130, 137, 142, 146, 152], "ζ = 1/4*": [-14, 23, 28, 39, 49, 57, 73, 86, 90, 119, 129, 138, 142, 148, 153], "ζ = 3/8*": [6, 20, 33, 37, 47, 68, 84, 86, 90, 113, 128, 135, 145, 151, 155], "ζ = 1/2": [15, 19, 32, 37, 44, 73, 82, 85, 96, 111, 128, 131, 147, 152, 155]}, "(ζ, ζ, 0)": {"ζ = 0": [0, 0, 0, 36, 36, 57, 61, 90, 90, 131, 131, 134, 142, 142, 147], "ζ = 1/6*": [-14, 27, 30, 34, 47, 69, 73, 87, 88, 115, 130, 139, 142, 148, 154], "ζ = 1/4*": [-19, 17, 24, 48, 52, 71, 84, 86, 92, 109, 132, 134, 147, 150, 155], "ζ = 1/3*": [-25, 18, 18, 51, 62, 75, 75, 89, 89, 121, 121, 134, 151, 151, 152], "ζ = 1/2": [15, 19, 32, 37, 44, 73, 82, 85, 96, 111, 128, 131, 147, 152, 155]}, "(0, 0, ζ)": {"ζ = 0": [0, 0, 0, 36, 36, 57, 61, 90, 90, 131, 131, 134, 142, 142, 147], "ζ = 1/8*": [8, 8, 23, 35, 35, 58, 65, 90, 90, 131, 131, 133, 142, 142, 146], "ζ = 1/4*": [16, 16, 34, 34, 41, 64, 73, 91, 91, 130, 132, 132, 141, 142, 142], "ζ = 3/8*": [22, 22, 32, 32, 48, 75, 82, 92, 92, 127, 133, 133, 135, 141, 141], "ζ = 1/2": [27, 27, 29, 29, 50, 81, 85, 92, 92, 125, 131, 133, 133, 141, 141]}}, "density_of_states": {"bin_width_cm-1": 10, "percent_of_modes": [1, 3, 6, 5, 6, 5, 7, 6, 7, 7, 3, 3, 5, 10, 15, 5], "percent_imaginary": 4.5}, "mean_frequency_cm-1": null, "zero_point_energy_meV_per_atom": null, "vibrational_entropy_J_per_K_mol_atoms": null, "isochoric_heat_capacity_J_per_K_mol_atoms": null}, "ground_state": {"method": "r²SCAN", "program": "our DFT code", "energy_above_hull_meV_per_atom": 7, "magnetic_order": "none"}, "notes_on_the_results": {"notes": ["The imaginary modes weren't calculated again with more k-points, although too few can make one where the bands are steep.", "There are imaginary modes at 1 of the 4 wavevectors that were calculated. The lowest calculated mode is 24i cm⁻¹ at L. It has 73% of its kinetic energy on Au and 27% on In, and moves the atoms mostly perpendicular to c. So the crystal, as calculated, would probably distort at 0 K, unless zero-point motion prevents it. Heat can make such a structure stable, which harmonic phonons can't show.", "The sums over the modes don't count as values, since they need every mode to be real. With every imaginary mode, which is 4.5% of all, taken as a real one of the same size, the sums over the zone give a mean frequency of 88 cm⁻¹, a zero-point energy of 16.4 meV per atom, and at 298 K an entropy of 51.7 and a heat capacity of 24.5 J/(K·mol of atoms)."]}, "run_times": {"this_property": ["Our DFT code, r²SCAN single point (5 atoms, 1,080 k-points): 11 s on 4 vCPUs (AMD EPYC).", "Our DFT code, r²SCAN single point, 22 runs: from 20 s (5 atoms, 1,080 k-points) to 70 s (10 atoms, 540 k-points) on 16 vCPUs, summing to 13 min.", "phonopy, phonon spectrum and thermal properties from given force constants (5 atoms): 1 s on 4 vCPUs (Intel Xeon).", "phonopy, phonon density of states from given force constants (5 atoms): 2 s on 4 vCPUs (Intel Xeon).", "phonopy, phonon dispersion from given force constants (5 atoms): 1 s on 4 vCPUs (Intel Xeon).", "Together these used 3.6 vCPU-hours."]}}